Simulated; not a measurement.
{"formula": "Ti2Se3", "space_group": "P2_1/m", "property": "magnetic ground state among collinear orders", "method": {"name": "r²SCAN", "program": "dft", "known_error": "On metals with no moment on V to Ni or in an f shell in our tests, it told rightly whether a magnet has a net moment or is an antiferromagnet in 4 of 7, gave moments to 7 of 18 that have no magnetic order, and made weak magnets' moments several times too large. Its competing phases and elements may have used one too. Put on one zero, their energies agreed within 0.13 meV per atom in nine of ten, but about one magnetic run in fifty ended in another state."}, "notes": ["The moments are spins alone, and a site's is that within a sphere whose radius is about 0.4 of its atom's shortest bond.", "A label such as Ti1 counts that element's sites, in the structure's order.", "Without a U, r²SCAN can turn an insulating sulfide or selenide with moments into a metal, as r²SCAN did GaV₄S₈ in our tests, though most such metals had no gap in HSE06 either.", "r²SCAN can give a metal moments that are too large, or that the real one lacks, and can choose the wrong order."], "caution": "Some of these results are doubtful; see the notes after them.", "structure": {"cell": {"a": 6.478, "b": 3.613, "c": 9.156, "beta": 103.5}, "sites": [["Ti", "2e", 0.1261, 0.25, 0.1476], ["Ti", "2e", 0.2902, 0.25, 0.5029], ["Se", "2e", 0.523, 0.25, 0.3177], ["Se", "2e", 0.7478, 0.25, 0.0023], ["Se", "2e", 0.966, 0.25, 0.6577]], "relaxed_in": "r²SCAN", "starting_structure": "a calculated one from the Open Quantum Materials Database"}, "values": {"magnetic_order": "antiferromagnetic", "kind_of_order_is_decided_in_this_method": true, "net_moment_μB_per_formula_unit": 0.0, "site_moments_μB": {"Ti1": [0.59, -0.59], "Ti2": [0.59, -0.59], "Se2": [0.03, -0.03]}, "list_of_orders": [{"order": "the ground state's order (spins opposed in all of the Ti1–Ti2 pairs at 3.16 Å, none of the Ti1–Ti1 pairs at 3.35 Å, all of the Ti2–Ti2 pairs at 4.18 Å, all of the Ti1–Ti1 pairs at 6.36 Å and half at 7.22 Å)", "energy_meV_per_magnetic_atom": -2.2}, {"order": "spins opposed in all of the Ti1–Ti2 pairs at 3.16 Å, none of the Ti1–Ti1 pairs at 3.35 Å, none of the Ti2–Ti2 pairs at 4.18 Å, none of the Ti1–Ti1 pairs at 6.36 Å and none at 7.22 Å", "energy_meV_per_magnetic_atom": 0}, {"order": "spins opposed in none of the Ti1–Ti2 pairs at 3.16 Å, none of the Ti1–Ti1 pairs at 3.35 Å, all of the Ti2–Ti2 pairs at 4.18 Å, all of the Ti1–Ti1 pairs at 6.36 Å and half at 7.22 Å", "energy_meV_per_magnetic_atom": 13.5}]}, "ground_state": {"method": "r²SCAN", "program": "dft", "energy_above_hull_meV_per_atom": 0}, "notes_on_the_results": {"notes": ["By their coarse meshes of k-points, the list's energies can be several meV off.", "Spins are opposed in all of the Ti1–Ti2 pairs at 3.18 Å and in none of the Ti2–Ti2 pairs at 3.27 Å. The spins form alternating (1 0 −1) layers, 1.2 to 3.3 Å apart.", "This is the lowest state found from 26 collinear starts. The list's distances and energies, per Ti, are from rougher runs with fewer k-points, on the structure relaxed from parallel spins. With the two compared states relaxed and with the full k-points, this state lies 2.3 meV per Ti below the state that parallel spins led to. Some spins of a parallel start turned over by themselves, so there is no relaxed parallel state to compare with. The list leaves out further states, from +17.6 up."]}}